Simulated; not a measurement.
{"formula": "CuPt2F12", "space_group": "P-1", "property": "relaxed structure and formation energy", "method": {"name": "r²SCAN+U+rVV10 (U = 3 eV on Cu)", "program": "our DFT code", "known_error": "On oxides, oxysalts and halides of mono- and divalent Cu in our tests, each left out of the fit of its elements' energies, it missed measured formation enthalpies by 0.02 eV per atom on average. Its competing phases and elements may have used one too. Put on one zero, their energies agreed within 0.13 meV per atom in nine of ten, but about one magnetic run in fifty ended in another state."}, "notes": ["A learned potential took the relaxation's first steps, and DFT finished it. No distortion of lower symmetry was looked for, except any that an order of spins or orbitals brings, so the crystal may be unstable against one.", "The values with spin–orbit coupling rest on a further run, with no atom moved and the spins started along c. All the others leave it out. In our tests on six compounds, our DFT code and VASP differed by 0.01 eV per atom on average in the coupling's effect on the formation energy.", "The hull is built from a list of measured and predicted phases of these elements, in the same method. Most of those were relaxed by a learned potential and then loosely by DFT, which in a few left the potential's cell as it was.", "The energies of the metals with a U, and of O₂, F₂ and Cl₂, each have a shift that is fitted to measured formation enthalpies.", "The states at the Fermi level are averaged over about 0.1 eV.", "A label such as F1 counts that element's sites, in the structure's order.", "The formation energy is relative to Cu's fitted energy, fcc Pt and F₂'s fitted energy.", "Our list of phases has no other structure of this formula, so none was compared.", "Its two gaps alone don't show whether spin–orbit coupling has inverted the bands.", "The magnetic orders were compared without spin–orbit coupling, which is strong on Pt, and can change which is lowest.", "r²SCAN+U+rVV10 can choose the wrong magnetic order, or give one to a crystal that really has none."], "caution": "Some of these results are doubtful; see the notes after them.", "values": {"formation_energy_eV_per_atom": -1.456, "energy_above_hull_meV_per_atom": 6, "band_gap_eV": 0.0, "states_at_fermi_level_per_eV_per_atom": 0.49, "unenhanced_sommerfeld_coefficient_mJ_per_K2_per_mol_of_atoms": 1.15, "density_g_per_cm3": 6.18, "volume_Å3_per_atom": 12.21, "magnetic_order": "ferromagnetic", "kind_of_order_is_decided_in_this_method": true, "net_moment_μB_per_formula_unit": 3.0, "formation_energy_with_spin_orbit_eV_per_atom": -1.494, "band_gap_with_spin_orbit_eV": 0.1, "dimensions_of_bonding": 2, "is_polar": false, "nearest_neighbours_Å": {"Pt–F": 1.86, "Cu–F": 1.89}, "neighbours": {"Cu": "6 F (2 at 1.89, 2 at 2.00 and 2 at 2.09 Å) [CuF₆ octahedron, uneven bonds]", "Pt": "6 F at 1.86 to 1.98 Å [PtF₆ octahedron]", "F1, F4 and F6": "1 Pt at 1.86 to 1.88 Å", "F2, F3 and F5": "1 Pt at 1.93 to 1.98 Å and 1 Cu at 1.89 to 2.09 Å (Pt–F–Cu 132 to 133°)"}, "shortest_distances_of_other_pairs_Å": {"Cu–Pt": 3.55}, "lowest_mixture_of_other_formulas": [{"formula": "CuPtF6", "space_group": "P-1", "share_of_atoms": 0.533, "formation_energy_eV_per_atom": -1.67, "structure_is_from": "the Materials Project"}, {"formula": "PtF6", "space_group": "Pnma", "share_of_atoms": 0.467, "formation_energy_eV_per_atom": -1.225, "structure_is_from": "the Materials Project"}], "energy_above_that_mixture_meV_per_atom": 6}, "structure": {"cell": {"a": 4.907, "b": 5.321, "c": 8.254, "alpha": 73.32, "beta": 88.53, "gamma": 63.31}, "sites": [["Cu", "1a", 0, 0, 0], ["Pt", "2i", 0.249, 0.5008, 0.7458], ["F", "2i", 0.0286, 0.2625, 0.4493], ["F", "2i", 0.0307, 0.2564, 0.1273], ["F", "2i", 0.0429, 0.2453, 0.795], ["F", "2i", 0.4437, 0.7425, 0.7001], ["F", "2i", 0.4777, 0.7391, 0.0459], ["F", "2i", 0.4773, 0.7444, 0.3675]], "relaxed_in": "r²SCAN+U+rVV10 (U = 3 eV on Cu)", "before_relaxation": {"source": "a guess, made by putting other elements into another crystal's structure, and relaxing or resizing it with learned potentials", "space_group": "P-1", "cell": {"a": 4.894, "b": 5.328, "c": 8.462, "alpha": 74.75, "beta": 89.35, "gamma": 63.1}, "sites": [["Cu", "1a", 0, 0, 0], ["Pt", "2i", 0.26, 0.4972, 0.7515], ["F", "2i", 0.0217, 0.2668, 0.438], ["F", "2i", 0.0263, 0.256, 0.1235], ["F", "2i", 0.0523, 0.2507, 0.7956], ["F", "2i", 0.4549, 0.7347, 0.7084], ["F", "2i", 0.4576, 0.7496, 0.0453], ["F", "2i", 0.4756, 0.748, 0.365]]}}, "notes_on_the_results": {"notes": ["The strongest bonds, judged by their lengths, form layers, and the shortest contact between those is F–F at 2.74 Å.", "The relaxed crystal is itself among the listed phases, one built by analogy with a form of AgSb₂F₁₂.", "Occupations of the d shells' natural orbitals, out of 1 for each spin, with U = 3 eV on Cu: Cu, majority 1.00, 0.99 × 4 and minority 0.99 × 3, 0.94, 0.21.", "The electrons with a U may settle in several states, and this is the lowest that a search found in this cell.", "Its Fermi level lies about 0.3 eV below a gap of about 1.6 eV, with 2 holes between them for every 15 atoms.", "The crystal comes out as a metal with its U, which suits insulators: a U favours moments, and an order of charges or orbitals that would open a gap can be missed."]}, "run_times": {"relaxation_and_ground_state": ["The learned potential PET-MAD, first guess at the structure, which DFT may not use (15 atoms): 17 s on 4 vCPUs (AMD EPYC).", "Our DFT code, r²SCAN+U+rVV10 single point, 22 runs: from 10 s (15 atoms, 60 k-points, spin-polarised) to 38 s (30 atoms, 84 k-points, spin-polarised, light settings) on 16 vCPUs (AMD EPYC), summing to 7.7 min.", "Our DFT code, r²SCAN+U+rVV10 single point, 2 runs (15 atoms, 32 k-points, spin-polarised, light settings): 11 to 12 s each on 4 vCPUs (AMD EPYC).", "Our DFT code, r²SCAN+U+rVV10 search for the lowest filling of the orbitals, 2 runs (15 atoms, 18 k-points, spin-polarised, light settings): 23 s to 3.6 min each on 4 vCPUs (AMD EPYC).", "Our DFT code, r²SCAN+U+rVV10 relaxation, 13 runs (spin-polarised): from 64 s (15 atoms, 600 k-points, 2 steps) to 2.5 min (30 atoms, 300 k-points, 2 steps) on 16 vCPUs (AMD EPYC), summing to 21 min.", "Our DFT code, r²SCAN+U+rVV10 single point with band energies, 2 runs (15 atoms, 600 k-points, spin-polarised): 65 s (bands at 7 k-points) and 83 s (bands at 622 k-points) on 16 vCPUs (AMD EPYC).", "Our DFT code, r²SCAN+U+rVV10 single point with density of states (15 atoms, 108 k-points, 864-point k-mesh for the density of states, spin-polarised): 27 s on 16 vCPUs (AMD EPYC).", "Our DFT code, r²SCAN+U+rVV10+SOC single point with density of states (15 atoms, 108 k-points, 864-point k-mesh for the density of states): 7.2 min on 16 vCPUs (AMD EPYC).", "Our DFT code, r²SCAN+U+rVV10+SOC single point with band energies, 2 runs (15 atoms, 108 k-points): 2.8 min (bands at 20 k-points) and 5.8 min (with a search for the band edges over many further k-points) on 16 vCPUs (AMD EPYC).", "Together these used 13 vCPU-hours."]}}